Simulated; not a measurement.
{"formula": "PrRh3C", "space_group": "Pm-3m", "property": "plasma frequency and Fermi velocity", "method": {"name": "r²SCAN", "program": "Our DFT code and BoltzTraP2 26.3.1", "known_error": "In our tests on 28 metals, its plasma frequencies missed the measured ones by 13% in the median and were mostly too high, most of all in the magnets Fe and FeSn, at 1.7 and 2.6 times the measured."}, "notes": ["BoltzTraP2 interpolated the bands from 110 irreducible k-points. The sums over the Fermi surface are at 300 K, without spin–orbit coupling. The plasma frequency is Drude's, unscreened. All electrons are taken to have one mean free path λ, which isn't calculated. Correlations that make electrons heavier are left out.", "The remaining notes are on the crystal's structure and ground state.", "Pr is calculated as trivalent, with its 4f electrons held in the core, so their moment and levels are left out. Its PAW file is pslibrary's, regenerated with an added f projector that was set by agreement with VASP."], "structure": {"cell": {"a": 4.219}, "sites": [["Pr", "1a", 0, 0, 0], ["Rh", "3c", 0, 0.5, 0.5], ["C", "1b", 0.5, 0.5, 0.5]], "relaxed_in": "r²SCAN", "starting_structure": "a calculated one from the Materials Project"}, "values": {"plasma_frequency_eV": 2.71, "rms_fermi_velocity_1e5_m_per_s": 5.42, "resistivity_times_mean_free_path_1e-16_ohm_m2": 42.1}, "ground_state": {"method": "r²SCAN", "program": "our DFT code", "energy_above_hull_meV_per_atom": 12, "magnetic_order_without_4f_moments": "none"}, "notes_on_the_results": {"notes": ["On their own k-mesh, these sums have 0.14 states per eV and atom at the Fermi level."]}, "run_times": {"this_property": ["Our DFT code, r²SCAN single point with band energies, 3 runs (5 atoms, 686 k-points): from 9 s (bands at 56 k-points) to 9 s (bands at 320 k-points) on 4 vCPUs (AMD EPYC), summing to 27 s.", "BoltzTraP2, band interpolation and Boltzmann transport, 2 runs (5 atoms, 4 bands): 6 s (56 irreducible k-points) and 6 s (110 irreducible k-points) on 4 vCPUs (AMD EPYC).", "Together these used 2.6 vCPU-minutes."]}}